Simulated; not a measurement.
{"formula": "CeAg2CuCl8", "space_group": "P-1", "property": "Bader charges", "method": {"name": "r²SCAN+U+rVV10 (U = 3 eV on Cu), with Bader's analysis of the density", "program": "our DFT code", "known_error": "In our tests on over 100 crystals, our DFT code's and VASP's mean charges of an element differed by 0.01 e in the median, and by about 0.3 e at most, in perchlorates, where our DFT code's match a calculation with all the electrons."}, "notes": ["A Bader charge is not an oxidation state: in a salt it's usually smaller, and in an alloy it also counts how the atoms share the space.", "Our own script averages the atoms' charges, and gives any maximum of the density on a bond between two like atoms of a non-metal or metalloid to those atoms.", "The remaining notes are on the crystal's structure and ground state.", "In our tests on five chlorides and bromides, the gap in r²SCAN with a U was up to 1.5 eV too narrow.", "r²SCAN+U+rVV10 can choose the wrong magnetic order, or give one to a crystal that really has none.", "Where Cu is beyond divalent, the gap and the moments can be false: r²SCAN with a U gave both to LaCuO₃, whose films are paramagnetic metals (Wang et al., arXiv:2504.07369, 2025)."], "caution": "The crystal's structure or ground state is in some doubt; see the notes after the results.", "structure": {"cell": {"a": 6.034, "b": 6.284, "c": 7.644, "alpha": 87.68, "beta": 87.86, "gamma": 86.24}, "sites": [["Ag", "2i", 0.508, 0.5122, 0.7239], ["Ce", "1a", 0, 0, 0], ["Cu", "1b", 0, 0, 0.5], ["Cl", "2i", 0.2215, 0.146, 0.2684], ["Cl", "2i", 0.2567, 0.1614, 0.7545], ["Cl", "2i", 0.2571, 0.6485, 0.0038], ["Cl", "2i", 0.2275, 0.6908, 0.5032]], "relaxed_in": "r²SCAN+U+rVV10 (U = 3 eV on Cu)", "starting_structure": "a calculated one from the Alexandria database"}, "values": {"mean_charges_e": {"Ag": 0.7, "Ce": 2.19, "Cu": 0.98, "Cl": -0.57}, "mean_basin_volumes_Å3": {"Ag": 18.4, "Ce": 17.9, "Cu": 11.2, "Cl": 27.9}}, "ground_state": {"method": "r²SCAN+U+rVV10", "program": "our DFT code", "energy_above_hull_meV_per_atom": 44, "magnetic_order": "antiferromagnetic"}, "notes_on_the_results": {"notes": ["The remaining notes are on the crystal's structure and ground state.", "The crystal's relaxation moved far from the starting structure."]}, "run_times": {"this_property": ["Our DFT code, r²SCAN+U+rVV10 single point with Bader charges (24 atoms, 72 k-points, spin-polarised): 1.8 min on 16 vCPUs (Intel Xeon)."]}}